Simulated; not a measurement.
{"formula": "BiMgFeO5", "space_group": "P2_1/c", "property": "effective masses", "method": {"name": "r²SCAN+U without spin–orbit coupling or phonons, as the bare bands' conductivity masses, averaged over each edge's carriers at 300 K", "program": "The DFT code and BoltzTraP2 26.3.1"}, "notes": ["A carrier's mass is the harmonic mean over directions.", "The distance to the next band is the least at one k-point, among the states within 0.1 eV of the edge.", "Spin–orbit coupling on its heavy atoms can change the masses markedly.", "The moments are held in their order, which a real crystal may have lost at 300 K. Another order, even of nearly the same energy, can halve or double a heavy mass.", "These masses can depend strongly on the U, and with the same U two codes differed by a quarter in one of our tests. Real carriers in such a crystal may hop as small polarons, which are left out.", "The remaining notes are on the crystal's structure and ground state.", "In our tests on oxides, the gap in r²SCAN with a U missed measured ones by 0.5 eV on average, and was about as often too wide as too narrow.", "r²SCAN+U can choose the wrong magnetic order, or give one to a crystal that really has none."], "caution": "Some of these results are doubtful; see the notes after them.", "values": {"electron_mass_mₑ": 0.56, "electron_masses_by_direction_mₑ": {"along b": 0.4, "normal to the bc plane": 0.63, "along c": 0.77}, "electron_density_of_states_mass_mₑ": 0.55, "effective_density_of_conduction_states_at_300_K_per_cm3": 1e+19, "distance_to_the_next_conduction_band_of_its_spin_eV": 0.6, "hole_mass_mₑ": 8.9, "hole_masses_by_direction_mₑ": {"along b": 6.5, "at 8° from c": 6.5, "at 8° from the normal to the bc plane": 33}, "hole_density_of_states_mass_mₑ": 7.2, "effective_density_of_valence_states_at_300_K_per_cm3": 4.9e+20, "distance_to_the_next_valence_band_of_its_spin_eV": 0.0}, "structure": {"cell": {"a": 5.295, "b": 10.345, "c": 8.34, "beta": 110.42}, "sites": [["Bi", "4e", 0.0363, 0.1032, 0.158], ["Mg", "4e", 0.462, 0.0892, 0.8337], ["Fe", "4e", 0.1398, 0.6155, 0.9469], ["O", "4e", 0.1503, 0.5458, 0.1634], ["O", "4e", 0.1858, 0.2121, 0.6947], ["O", "4e", 0.24, 0.0433, 0.99], ["O", "4e", 0.2869, 0.7153, 0.5016], ["O", "4e", 0.3174, 0.5288, 0.8139]], "relaxed_in": "r²SCAN+U (U = 2.5 eV on Fe)", "starting_structure": "a calculated one from the Materials Project"}, "ground_state": {"method": "r²SCAN+U", "program": "dft", "energy_above_hull_meV_per_atom": 92, "magnetic_order": "antiferromagnetic"}, "notes_on_the_results": {"notes": ["The gap of these bands, 1.09 eV, is well under HSE06's, 2.07, but HSE06 can overstate the gaps of such compounds, so either may be the nearer.", "The magnetic cell is twice as large as the crystal's primitive cell. That folds the bands, so the next band can be the same one, brought from another wavevector."], "on_the_method": {"known_error": "We have no test on magnets or on bands as narrow as its holes', whose masses depend strongly on the functional and the U, and whose real carriers often hop as small polarons."}}, "run_times": {"this_property": ["r²SCAN+U single point with band energies, 8 runs (64 atoms, 48 k-points, spin-polarised): from 1.9 min (bands at 22 k-points) to 11 min (bands at 160 k-points) on 16 vCPUs, summing to 47 min.", "BoltzTraP2, band interpolation and Boltzmann transport (64 atoms, 12 bands, 380 irreducible k-points): 10 s on 4 vCPUs (AMD EPYC).", "Together these used 13 vCPU-hours."]}}